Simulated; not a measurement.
{"formula": "Y2FeAu", "space_group": "P4/mmm", "property": "magnetocrystalline anisotropy and orbital moments", "method": {"name": "r²SCAN with spin–orbit coupling, in the projected form, by second variation, summed by tetrahedra", "program": "dft", "known_error": "On 20 ferromagnetic metals in our tests, given their measured structures and orders, it had the measured easy direction for 16 and the anisotropy constant within a factor of two for 10, but another order can reverse its sign. r²SCAN has no unique form for spins that can tilt. On 60 random magnets with small cells, in the DFT code but with smearing, older PAW data and coarser k-meshes, the spin–orbit part in its multicollinear form, which we trust less, differed from the projected form's by a median of 21%, and had the other sign for 6. In the projected form, second variation came within 10% of self-consistent runs for 56 of the 58 of those that had both."}, "notes": ["With so heavy an element, second variation can be a third off a self-consistent result.", "The anisotropy is for 0 K, and includes the dipolar energy. We haven't tested the orbital moments against measurements.", "The remaining notes are on the crystal's structure and ground state.", "r²SCAN puts the magnetic metals Cr, Fe and Co too low in energy beside many of their compounds, so one that has been made can seem unstable, most of all where that element is among its competing phases.", "r²SCAN can give a metal moments that are too large, or that the real one lacks, and can choose the wrong order."], "values": {"anisotropy_constant_MJ_per_m3": -0.59, "anisotropy_energy_meV_per_magnetic_atom": -0.33, "easy_plane_at_right_angles_to": "c", "direction_is_clear_of_the_k_point_error": true, "orbital_moments_μB": {"spins along c": {"Y": -0.006, "Fe": 0.035}, "spins along a": {"Y": 0.002, "Fe": 0.075}}}, "structure": {"cell": {"a": 3.491, "c": 7.244}, "sites": [["Y", "2g", 0, 0, 0.2438], ["Fe", "1c", 0.5, 0.5, 0], ["Au", "1d", 0.5, 0.5, 0.5]], "relaxed_in": "r²SCAN", "starting_structure": "a guess, made by putting other elements into a known structure and scaling its cell"}, "ground_state": {"method": "r²SCAN", "program": "dft", "energy_above_hull_meV_per_atom": 195, "magnetic_order": "antiferromagnetic"}, "notes_on_the_results": {"notes": ["In the calculated order, spins are parallel out to 6.98 Å, and opposed in all of the Fe–Fe pairs at 7.24 Å and in none at 7.81 Å. The real crystal's pattern can be another.", "Spin–orbit coupling is added to the collinear state by second variation. In r²SCAN the spin moments within atomic spheres are Y ±0.19, Fe ±2.72 μB.", "The spins lie in the plane at right angles to c. Along c they cost 0.327 meV per magnetic atom more, so K = −0.59 MJ/m³, to within about 0.22 from the k-points and how they are summed.", "In meV per magnetic atom, the energy along a less that along c is made of −0.52 from spin–orbit coupling in second variation with smearing, +0.24 from removing the smearing and −0.04 from the dipolar fields between the atoms (without a sample's shape). Half the change in each element's spin–orbit energy is Y +0.24, Fe −0.77, Au −0.08. That splits what two elements cause together equally between them, and would add up to the first part if second order were exact.", "Orbital moments are means over a site's atoms, projected on orthogonalised (Löwdin) atomic orbitals, in second variation, and positive where parallel to the atom's spin.", "The dipolar part is summed over the spin density of the run without spin–orbit coupling. It leaves out each atom's field on itself, taking an atom to be all the points that lie nearest to it.", "In its projected form, r²SCAN sees the spin density only along the direction that is being tested, so a tilt of the spins away from that direction has no exchange field.", "The finest k-mesh has 9,801 points. The directions' energies are summed on it by tetrahedra, which have no smearing but converge more slowly with the k-mesh. The density, the spin and orbital moments and the elements' shares have a Gaussian smearing of 0.1 eV. The PAW data and the cutoff, of 561 eV, are the defaults of the DFT code."]}, "run_times": {"this_property": ["r²SCAN single point (8 atoms, 363 k-points, spin-polarised): 74 s on 4 vCPUs (Intel Xeon).", "NumPy and SciPy, dipolar sum over the spin density: 8 s on 4 vCPUs (Intel Xeon).", "r²SCAN single point with force-theorem magnetic anisotropy, continued from the converged state, 2 runs (8 atoms, 363 k-points, spin-polarised): 7.8 min (2,904-point k-mesh for the non-self-consistent bands) and 17 min (9,801-point k-mesh for the non-self-consistent bands) on 4 vCPUs (Intel Xeon).", "Together these used 1.7 vCPU-hours."]}}